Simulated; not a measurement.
{"series": "Wurtzites with 2 Ca on cation sites and 2 Zr on cation sites, in a cell of 48 formula units, stress-free", "what_changes": "the host", "about": "These values are gathered from the members' own records, and the series may have further members that aren't given here. A pair of members is compared in the methods that have both. The methods disagree on it if two put it in opposite orders, each by more than any stated margin, and it's otherwise too close to tell if one is within that margin. Signs are counted likewise. A percentage is null where the mean size is within the margin. Agreement between methods doesn't show that they're right.", "quantities": [{"quantity": "the rock salt phase's energy over the wurtzite phase's, in meV per formula unit", "methods_and_checks": ["DFT, from structures that the learned potential PET-MAD proposed. Each semilocal functional has its own relaxations, and any other method is a single point on those of r²SCAN+rVV10. Rock salt's cations are always quasi-random. The nearest checks against measurements follow, for r²SCAN+rVV10. The dopant's share past which rock salt is lower than wurtzite, against where it first appears in films: 33% off on 4 values (mark 25%). This missed our marks. It's 49% against 35 to 40% in AlScN, 37% against 58% in ZnMgO, and 19% against 30% in AlCrN."], "members": [{"member": "AlN", "r²SCAN+rVV10": 299.5, "r²SCAN": 341.7, "PBEsol": 204.1, "LDA": 190.2, "HSE06": 292.7}, {"member": "GaN", "r²SCAN+rVV10": 736.3, "r²SCAN": 791.6, "PBEsol": 701.8, "LDA": 713.7, "HSE06": 802.0}, {"member": "Al0.75Sc0.25N", "r²SCAN+rVV10": 147.1, "r²SCAN": 192.4, "PBEsol": 68.9, "LDA": 47.6, "HSE06": 154.4}], "agreement": {"margin": 2.0, "all methods": {"on_each_member's_sign": {"agree": 3, "disagree": 0}, "on_each_pair's_order": {"agree": 3, "disagree": 0}}, "r²SCAN against r²SCAN+rVV10": {"on_each_member's_sign": {"agree": 3, "disagree": 0}, "on_each_pair's_order": {"agree": 3, "disagree": 0}, "mean_difference": 47.6, "mean_absolute_difference_as_percent_of_the_mean_size": 12.1, "mean_absolute_difference_in_changes_between_members_as_percent_of_their_mean_size": 2.2}, "PBEsol against r²SCAN+rVV10": {"on_each_member's_sign": {"agree": 3, "disagree": 0}, "on_each_pair's_order": {"agree": 3, "disagree": 0}, "mean_difference": -69.4, "mean_absolute_difference_as_percent_of_the_mean_size": 17.6, "mean_absolute_difference_in_changes_between_members_as_percent_of_their_mean_size": 10.3}, "LDA against r²SCAN+rVV10": {"on_each_member's_sign": {"agree": 3, "disagree": 0}, "on_each_pair's_order": {"agree": 3, "disagree": 0}, "mean_difference": -77.1, "mean_absolute_difference_as_percent_of_the_mean_size": 19.6, "mean_absolute_difference_in_changes_between_members_as_percent_of_their_mean_size": 14.7}, "HSE06 against r²SCAN+rVV10": {"on_each_member's_sign": {"agree": 3, "disagree": 0}, "on_each_pair's_order": {"agree": 3, "disagree": 0}, "mean_difference": 22.1, "mean_absolute_difference_as_percent_of_the_mean_size": 6.7, "mean_absolute_difference_in_changes_between_members_as_percent_of_their_mean_size": 12.3}}}, {"quantity": "the wurtzite phase's gap, in eV", "methods_and_checks": ["DFT, from structures that the learned potential PET-MAD proposed. Each semilocal functional has its own relaxations, and any other method is a single point on those of r²SCAN+rVV10. The gap counts a defect's level. The nearest checks against measurements follow. The HSE06 gap, against AlScN, AlBN, AlYN and ZnMgO films: 12% off on 13 values (mark 10%); the changes are 39% off; 7 of 8 go the right way. This missed our marks."], "members": [{"member": "AlN", "r²SCAN+rVV10": 3.83, "r²SCAN": 3.85, "PBEsol": 3.31, "LDA": 3.33, "HSE06": 4.71}, {"member": "GaN", "r²SCAN+rVV10": 2.25, "r²SCAN": 2.25, "PBEsol": 1.79, "LDA": 2.01, "HSE06": 3.17}, {"member": "Al0.75Sc0.25N", "r²SCAN+rVV10": 3.25, "r²SCAN": 3.26, "PBEsol": 2.87, "LDA": 2.86, "HSE06": 4.11}], "agreement": {"margin": 0.03, "all methods": {"on_each_member's_sign": {"agree": 3, "disagree": 0}, "on_each_pair's_order": {"agree": 3, "disagree": 0}}, "r²SCAN against r²SCAN+rVV10": {"on_each_member's_sign": {"agree": 3, "disagree": 0}, "on_each_pair's_order": {"agree": 3, "disagree": 0}, "mean_difference": 0.01, "mean_absolute_difference_as_percent_of_the_mean_size": 0.3, "mean_absolute_difference_in_changes_between_members_as_percent_of_their_mean_size": 1.3}, "PBEsol against r²SCAN+rVV10": {"on_each_member's_sign": {"agree": 3, "disagree": 0}, "on_each_pair's_order": {"agree": 3, "disagree": 0}, "mean_difference": -0.453, "mean_absolute_difference_as_percent_of_the_mean_size": 14.6, "mean_absolute_difference_in_changes_between_members_as_percent_of_their_mean_size": 8.9}, "LDA against r²SCAN+rVV10": {"on_each_member's_sign": {"agree": 3, "disagree": 0}, "on_each_pair's_order": {"agree": 3, "disagree": 0}, "mean_difference": -0.377, "mean_absolute_difference_as_percent_of_the_mean_size": 12.1, "mean_absolute_difference_in_changes_between_members_as_percent_of_their_mean_size": 16.5}, "HSE06 against r²SCAN+rVV10": {"on_each_member's_sign": {"agree": 3, "disagree": 0}, "on_each_pair's_order": {"agree": 3, "disagree": 0}, "mean_difference": 0.887, "mean_absolute_difference_as_percent_of_the_mean_size": 28.5, "mean_absolute_difference_in_changes_between_members_as_percent_of_their_mean_size": 3.8}}}, {"quantity": "the barrier to uniform reversal by the layered hexagonal structure, in meV per formula unit", "methods_and_checks": ["DFT, from structures that the learned potential PET-MAD proposed. Each semilocal functional has its own relaxations, and any other method is a single point on those of r²SCAN+rVV10. A barrier is its top over the starting state, so it leaves out the larger climb from any lower structure on the way. Barriers have no measured values. The nearest checks against measurements follow, for r²SCAN+rVV10. The steepest slope of a uniform reversal's energy against its polarisation, in stress-free cells, against alloy films' coercive fields: 4.0 times as large on 9 values (mark 50%). This missed our marks. In clamped AlScN it's 6 times. Films switch by nuclei and moving walls. That slope's relative changes, against those of coercive fields: the changes are 39% off; 12 of 14 go the right way. This met our marks."], "members": [{"member": "AlN", "r²SCAN+rVV10": 203.4, "r²SCAN": 212.4, "PBEsol": 167.8, "LDA": 165.9, "HSE06": 200.2}, {"member": "GaN", "r²SCAN+rVV10": 410.1, "r²SCAN": 417.1, "PBEsol": 387.3, "LDA": 400.9, "HSE06": 413.0}, {"member": "Al0.75Sc0.25N", "r²SCAN+rVV10": 102.4, "r²SCAN": 111.7, "PBEsol": 71.1, "LDA": 65.1, "HSE06": 100.0}], "agreement": {"margin": 2.0, "all methods": {"on_each_member's_sign": {"agree": 3, "disagree": 0}, "on_each_pair's_order": {"agree": 3, "disagree": 0}}, "r²SCAN against r²SCAN+rVV10": {"on_each_member's_sign": {"agree": 3, "disagree": 0}, "on_each_pair's_order": {"agree": 3, "disagree": 0}, "mean_difference": 8.43, "mean_absolute_difference_as_percent_of_the_mean_size": 3.5, "mean_absolute_difference_in_changes_between_members_as_percent_of_their_mean_size": 0.7}, "PBEsol against r²SCAN+rVV10": {"on_each_member's_sign": {"agree": 3, "disagree": 0}, "on_each_pair's_order": {"agree": 3, "disagree": 0}, "mean_difference": -29.9, "mean_absolute_difference_as_percent_of_the_mean_size": 12.5, "mean_absolute_difference_in_changes_between_members_as_percent_of_their_mean_size": 4.2}, "LDA against r²SCAN+rVV10": {"on_each_member's_sign": {"agree": 3, "disagree": 0}, "on_each_pair's_order": {"agree": 3, "disagree": 0}, "mean_difference": -28.0, "mean_absolute_difference_as_percent_of_the_mean_size": 11.7, "mean_absolute_difference_in_changes_between_members_as_percent_of_their_mean_size": 9.2}, "HSE06 against r²SCAN+rVV10": {"on_each_member's_sign": {"agree": 3, "disagree": 0}, "on_each_pair's_order": {"agree": 3, "disagree": 0}, "mean_difference": -0.9, "mean_absolute_difference_as_percent_of_the_mean_size": 1.2, "mean_absolute_difference_in_changes_between_members_as_percent_of_their_mean_size": 2.0}}}, {"quantity": "the barrier on the lowest free path found, in meV per formula unit", "methods_and_checks": ["DFT, from structures that the learned potential PET-MAD proposed. Each semilocal functional has its own relaxations, and any other method is a single point on those of r²SCAN+rVV10. A barrier is its top over the starting state, so it leaves out the larger climb from any lower structure on the way. On a free path the rows of atoms needn't reverse in step, so its barrier depends on the cell's size. The main method is r²SCAN+rVV10. The other methods have only the saddle that is highest in the main one. Barriers have no measured values. The nearest checks against measurements follow, for r²SCAN+rVV10. The steepest slope of a uniform reversal's energy against its polarisation, in stress-free cells, against alloy films' coercive fields: 4.0 times as large on 9 values (mark 50%). This missed our marks. In clamped AlScN it's 6 times. Films switch by nuclei and moving walls. That slope's relative changes, against those of coercive fields: the changes are 39% off; 12 of 14 go the right way. This met our marks."], "members": [{"member": "AlN", "r²SCAN+rVV10": 81.3, "r²SCAN": 77.8, "PBEsol": 79.9, "LDA": 83.0, "HSE06": 78.5}, {"member": "GaN", "r²SCAN+rVV10": 107.2, "r²SCAN": 101.4, "PBEsol": 100.9, "LDA": 107.7, "HSE06": 98.5}, {"member": "Al0.75Sc0.25N", "r²SCAN+rVV10": 63.8, "r²SCAN": 62.8, "PBEsol": 57.7, "LDA": 57.4, "HSE06": 61.1}], "agreement": {"margin": 2.0, "all methods": {"on_each_member's_sign": {"agree": 3, "disagree": 0}, "on_each_pair's_order": {"agree": 3, "disagree": 0}}, "r²SCAN against r²SCAN+rVV10": {"on_each_member's_sign": {"agree": 3, "disagree": 0}, "on_each_pair's_order": {"agree": 3, "disagree": 0}, "mean_difference": -3.43, "mean_absolute_difference_as_percent_of_the_mean_size": 4.1, "mean_absolute_difference_in_changes_between_members_as_percent_of_their_mean_size": 11.1}, "PBEsol against r²SCAN+rVV10": {"on_each_member's_sign": {"agree": 3, "disagree": 0}, "on_each_pair's_order": {"agree": 3, "disagree": 0}, "mean_difference": -4.6, "mean_absolute_difference_as_percent_of_the_mean_size": 5.5, "mean_absolute_difference_in_changes_between_members_as_percent_of_their_mean_size": 11.3}, "LDA against r²SCAN+rVV10": {"on_each_member's_sign": {"agree": 3, "disagree": 0}, "on_each_pair's_order": {"agree": 3, "disagree": 0}, "mean_difference": -1.4, "mean_absolute_difference_as_percent_of_the_mean_size": 3.4, "mean_absolute_difference_in_changes_between_members_as_percent_of_their_mean_size": 18.7}, "HSE06 against r²SCAN+rVV10": {"on_each_member's_sign": {"agree": 3, "disagree": 0}, "on_each_pair's_order": {"agree": 3, "disagree": 0}, "mean_difference": -4.73, "mean_absolute_difference_as_percent_of_the_mean_size": 5.6, "mean_absolute_difference_in_changes_between_members_as_percent_of_their_mean_size": 13.8}}}, {"quantity": "the polarisation that reverses by the layered hexagonal structure, in μC/cm²", "methods_and_checks": ["DFT, from structures that the learned potential PET-MAD proposed. Each semilocal functional has its own relaxations, and any other method is a single point on those of r²SCAN+rVV10. The nearest checks against measurements follow, for r²SCAN+rVV10. The polarisation, against the remanent one of AlScN, AlBN, AlYN, AlGdN, GaScN and ZnMgO films: 7% off on 15 values (mark 10%); the changes are 37% off; 6 of 6 go the right way. This met our marks."], "members": [{"member": "AlN", "r²SCAN+rVV10": 128.2, "r²SCAN": 128.1, "PBEsol": 127.1, "LDA": 129.0}, {"member": "GaN", "r²SCAN+rVV10": 129.1, "r²SCAN": 128.5, "PBEsol": 128.8, "LDA": 131.4}, {"member": "Al0.75Sc0.25N", "r²SCAN+rVV10": 109.5, "r²SCAN": 110.2, "PBEsol": 107.7, "LDA": 108.0}], "agreement": {"margin": 0.3, "all methods": {"on_each_member's_sign": {"agree": 3, "disagree": 0}, "on_each_pair's_order": {"agree": 3, "disagree": 0}}, "r²SCAN against r²SCAN+rVV10": {"on_each_member's_sign": {"agree": 3, "disagree": 0}, "on_each_pair's_order": {"agree": 3, "disagree": 0}, "mean_difference": 0.0, "mean_absolute_difference_as_percent_of_the_mean_size": 0.4, "mean_absolute_difference_in_changes_between_members_as_percent_of_their_mean_size": 6.6}, "PBEsol against r²SCAN+rVV10": {"on_each_member's_sign": {"agree": 3, "disagree": 0}, "on_each_pair's_order": {"agree": 3, "disagree": 0}, "mean_difference": -1.07, "mean_absolute_difference_as_percent_of_the_mean_size": 0.9, "mean_absolute_difference_in_changes_between_members_as_percent_of_their_mean_size": 7.7}, "LDA against r²SCAN+rVV10": {"on_each_member's_sign": {"agree": 3, "disagree": 0}, "on_each_pair's_order": {"agree": 3, "disagree": 0}, "mean_difference": 0.533, "mean_absolute_difference_as_percent_of_the_mean_size": 1.3, "mean_absolute_difference_in_changes_between_members_as_percent_of_their_mean_size": 19.4}}}]}